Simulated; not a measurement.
{"formula": "CaBi2PdO6", "space_group": "R3", "property": "surface energy and band edges", "of": {"face": "(1 0 -1 4)", "terminations": ["half a plane of O, with 2 O at 0.97 Å beneath it as cut", "half a plane of O, with O at 0.19 Å, O at 0.56 Å, O at 0.72 Å and 2 Bi at 1.28 Å beneath it as cut"]}, "method": {"name": "r²SCAN on a slab", "program": "dft"}, "notes": ["The cut leaves half of one plane on each side, and a face that ends in a whole plane can have very different values.", "The cut breaks 8.4 Bi–O (2.32 to 2.49 Å), 5.2 Ca–O (2.22 to 2.36 Å) and 3.1 Pd–O (1.97 Å) bonds per nm², for the two new faces together.", "The slab's two sides differ, so its energy and stress are their means, and any pair of numbers is in the order of the terminations.", "The slab is bare and stoichiometric. A learned potential (PET-OMat) chose its cut.", "The values leave out spin–orbit coupling.", "The remaining notes are on the crystal's structure and ground state.", "In our tests on compounds of Rh, Ir, Pd, Pt or Au with oxygen or a halogen, the gap in r²SCAN was typically 30 to 50% narrower than HSE06's, which may itself be too wide."], "caution": "Some of these results are doubtful; see the notes after them.", "values": {"mean_surface_energy_J_per_m2": null, "ionisation_energy_eV": null, "electron_affinity_eV": null}, "structure": {"cell": {"a": 5.8, "c": 14.47}, "sites": [["Ca", "3a", 0, 0, 0], ["Bi", "3a", 0, 0, 0.2189], ["Bi", "3a", 0, 0, 0.7254], ["Pd", "3a", 0, 0, 0.5151], ["O", "9b", 0.0062, 0.4121, 0.7779], ["O", "9b", 0.0457, 0.7636, 0.602]], "relaxed_in": "r²SCAN", "starting_structure": "a calculated one from the Alexandria database", "slab": {"atoms": 120, "thickness_A": 17.6, "surface_cell": {"a": 5.8, "b": 16.51, "gamma": 90.0}}}, "ground_state": {"method": "r²SCAN", "program": "dft", "energy_above_hull_meV_per_atom": 58, "magnetic_order": "none"}, "notes_on_the_results": {"notes": ["As cut, the slab has an electric field inside, from a polar cut or from charge that passes between its sides, and it wasn't relaxed. Another termination of this face needn't have one. Such a field tilts a slab's levels, and makes its energy depend on its thickness. So its figures are unreliable, and none is given as a value."], "on_the_method": {"known_error": "None applies, since it gives no value."}}, "run_times": {"this_property": ["The learned potential PET-OMat, first guess at the structure, which DFT may not use (10 atoms): 9 s on 4 vCPUs (AMD EPYC).", "The learned potential PET-OMat, screening and relaxations of candidate slabs, 4 runs (at most 128 atoms): from 68 s (1 face) to 6.5 min (14 faces) on 16 vCPUs, summing to 12 min.", "r²SCAN single point, 22 runs: from 12 s (20 atoms, 72 k-points) to 13 min (100 atoms, 60 k-points, cell with vacuum) on 16 vCPUs, summing to 59 min.", "r²SCAN single point, 8 runs: from 11 s (10 atoms, 108 k-points) to 38 s (10 atoms, 225 k-points) on 4 vCPUs (AMD EPYC), summing to 2.9 min.", "r²SCAN relaxation in a fixed cell, 7 runs (cell with vacuum): from 20 s (30 atoms, 9 k-points, 7 steps) to 8.9 min (100 atoms, 28 k-points, 8 steps) on 16 vCPUs, summing to 16 min.", "r²SCAN single point with band energies, 3 runs (cell with vacuum): from 91 s (50 atoms, 25 k-points, bands at 38 k-points) to 11 min (100 atoms, 60 k-points, bands at 22 k-points) on 16 vCPUs, summing to 14 min.", "r²SCAN single point with band energies, 2 runs (10 atoms, bands at 1 k-point): 8 s (4×4×4 k-mesh) and 9 s (5×5×5 k-mesh) on 4 vCPUs (AMD EPYC).", "HSE06 single point with band energies (10 atoms, 5×5×5 k-mesh, bands at 3 k-points): 27 s on 16 vCPUs (AMD EPYC).", "HSE06 single point, 2 runs (cell with vacuum): 41 s (30 atoms, 9 k-points) and 69 s (40 atoms, 6 k-points) on 16 vCPUs (AMD EPYC).", "Together these used 28 vCPU-hours.", "These runs were for 6 cuts of its faces together."]}}